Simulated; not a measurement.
{"formula": "Na2CaTiO4", "space_group": "I-42m", "property": "effective masses", "method": {"name": "r²SCAN without spin–orbit coupling or phonons, as the bare bands' conductivity masses, averaged over each edge's carriers at 300 K", "program": "The DFT code and BoltzTraP2 26.3.1", "known_error": "We have no test on bands as narrow as its holes', whose masses depend strongly on the functional, and whose real carriers often hop as small polarons, while in our tests the electrons' masses of 12 semiconductors were 8% off HSE06's."}, "notes": ["A carrier's mass is the harmonic mean over directions.", "The distance to the next band is the least at one k-point, among the states within 0.1 eV of the edge.", "Values are capped at 50 mₑ. A heavier mass is only rough, and the interpolation's noise can make it far too light.", "Coordinates of k are in the reciprocal axes of the conventional cell.", "The remaining notes are on the crystal's structure and ground state.", "In a wide-gap oxide of Ti, V, Nb, Ta, Mo or W, the gap in r²SCAN is typically 0 to 15% below the measured edge of absorption, by our tests."], "structure": {"cell": {"a": 4.945, "c": 10.015}, "sites": [["Na", "4d", 0, 0.5, 0.25], ["Ca", "2a", 0, 0, 0], ["Ti", "2b", 0, 0, 0.5], ["O", "8i", 0.2144, 0.2144, 0.3955]], "relaxed_in": "r²SCAN", "starting_structure": "a calculated one, made by putting other elements into a structure from the Materials Project or the Crystallography Open Database and relaxing it with the learned potential PET-OMat"}, "values": {"electron_mass_mₑ": 0.71, "electron_masses_by_direction_mₑ": {"in the ab plane": 0.76, "along c": 0.62}, "electron_density_of_states_mass_mₑ": 0.7, "effective_density_of_conduction_states_at_300_K_per_cm3": 1.5e+19, "conduction_bottom_at": "Γ", "distance_to_the_next_conduction_band_eV": 1.14, "hole_mass_mₑ": 12, "hole_masses_by_direction_mₑ": {"in the ab plane": 8.4, "along c": "over 50"}, "hole_density_of_states_mass_mₑ": 18, "effective_density_of_valence_states_at_300_K_per_cm3": 1.9e+21, "valence_top_at": "zone-boundary point k = (0.5, 0.5, 0.5)", "distance_to_the_next_valence_band_eV": 0.0}, "ground_state": {"method": "r²SCAN", "program": "dft", "energy_above_hull_meV_per_atom": 83, "magnetic_order": "none"}, "notes_on_the_results": {"notes": ["Holes, whose edge lies at the zone-boundary point k = (0.5, 0.5, 0.5): 8.38 mₑ in the ab plane and 79 along c, with a harmonic mean of 11.9. Their density-of-states mass, with all bands and valleys, is 18.2 mₑ. At the edge's own wavevector, the next band lies 0.17 eV lower. Among the states within 0.1 eV of the edge, that vertical distance falls to zero."]}, "run_times": {"this_property": ["r²SCAN single point with band energies, 4 runs (8 atoms, 75 k-points): from 7 s (bands at 1 k-point) to 29 s (bands at 225 k-points) on 4 vCPUs (Intel Xeon), summing to 75 s.", "r²SCAN single point with band energies, 2 runs (8 atoms, 75 k-points, bands at 320 k-points): 10 to 16 s each on 16 vCPUs (Intel Xeon).", "BoltzTraP2, band interpolation and Boltzmann transport (8 atoms, 6 bands, 374 irreducible k-points): 7 s on 4 vCPUs (AMD EPYC).", "Together these used 12 vCPU-minutes."]}}